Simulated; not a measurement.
{"formula": "Pd2AuBi2", "space_group": "C2/m", "property": "Mössbauer parameters", "of": {"nucleus": "197Au"}, "method": {"name": "r²SCAN", "program": "dft", "known_error": "Those of linear gold(I) were 11 to 38% too small, and those of square-planar gold(III) up to 1.9 mm/s off, most of all where the measured one is near zero."}, "notes": ["Spin–orbit coupling is left out, which can move the gradients at and beside Au and Bi. In our tests it moved some heavy elements' by next to nothing, and Bi's in Bi₂Se₃ by over half.", "Where the asymmetry is near 1, the signs and Vzz's axis say little."], "values": {"sites": {"Au": {"isomer_shift_mm_per_s": null, "quadrupole_splitting_mm_per_s": 2.21, "Vzz_1e21_V_per_m2": 18.5, "asymmetry": 0.89, "Vzz_axis": "along b"}}}, "structure": {"cell": {"a": 12.008, "b": 5.166, "c": 8.125, "beta": 121.38}, "sites": [["Pd", "4i", 0.0025, 0, 0.1901], ["Pd", "4i", 0.3754, 0, 0.9753], ["Au", "4i", 0.1362, 0, 0.604], ["Bi", "4i", 0.2324, 0, 0.1542], ["Bi", "4i", 0.4035, 0, 0.6525]], "relaxed_in": "r²SCAN", "starting_structure": "a calculated one from the Alexandria database"}, "ground_state": {"method": "r²SCAN", "program": "dft", "energy_above_hull_meV_per_atom": 89, "magnetic_order": "none"}, "notes_on_the_results": {"notes": ["The parameters are for atoms at rest. Velocities are for the γ ray of 77.3 keV. The splitting has the sign of eQVzz, for the ground level's tabulated quadrupole moment Q of +547 mb (Stone, IAEA, INDC(NDS)-0833, 2021).", "At Au the isomer shift comes out as +1.83 mm/s.", "By Löwdin's projections in the DFT code, Au's d orbitals hold 9.73 electrons, and dxy + dx²−y² − (dxz + dyz)/2 − dz² is −0.02, with z along the axis of Vzz. These counts move charge from anions to cations, so they compare only between sites with like neighbours, and to about 0.03 electron. A positive imbalance makes Vzz more positive, but uneven p orbitals, which aren't counted, often outweigh it.", "The isomer shift is against a source in Pt, from the density at the nucleus by a straight line that is fitted to the measured shifts of 12 sites. It misses those by nearly a fifth of their range, so the shift isn't given as a value."]}, "run_times": {"this_property": ["r²SCAN single point with electric field gradients (10 atoms, 1,920 k-points): 2.1 min on 16 vCPUs (Intel Xeon).", "r²SCAN single point with electric field gradients on a coarser k-mesh as a check (10 atoms, 972 k-points): 28 s on 16 vCPUs (Intel Xeon).", "r²SCAN single point (10 atoms, 400 k-points): 36 s on 16 vCPUs (Intel Xeon).", "Together these used 51 vCPU-minutes."]}}